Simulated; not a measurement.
{"formula": "Cd4BeSe5", "space_group": "I-4", "property": "point defect", "of": {"defect": "Se vacancy", "site": ["Se", "2c", 0, 0.5, 0.25]}, "method": {"name": "DD-RSH-CAM supercell at one k-point, with the atoms held where r²SCAN+rVV10 left them after a search in PBEsol, and corrected for its size", "program": "VASP 6.6.1, with our DFT code for the band gap and the permittivities, and pydefect 0.10.1 for the correction", "known_error": "Seven anion vacancies' levels were 0.2 eV from measured ones on average."}, "notes": ["Charges from +2 to −2 were calculated, in a supercell of 50 atoms whose images lie 11.0 Å apart. There, at one mean-value k-point, away from Γ, VASP relaxed 14 defect structures with PBEsol, and then, with r²SCAN+rVV10, the best at each charge that the defect held. A relaxation stops, often at its first step in the second functional, once it is predicted to gain under 4 meV more in the first or 8 meV in the second, and that gain is counted. One that runs out of steps may have up to 50 meV left. The size correction (after Kumagai and Oba) uses a static permittivity of 9.7 to 9.8 by axis. Of two sites it is on the one that is lowest at a charge of +2, by 0.08 eV in PBEsol. Its other charges were started only there, and on another site its levels may differ.", "The remaining notes are on the crystal's structure and ground state.", "The gap in r²SCAN+rVV10 is typically 20 to 30% too narrow, by our tests."], "values": {"host_band_gap_eV": 2.44, "stable_charges": [2, 0], "transition_levels": [{"charges": "+2/0", "above_valence_band_eV": 1.46, "below_conduction_band_eV": 0.99}]}, "structure": {"cell": {"a": 9.291, "c": 5.929}, "sites": [["Cd", "8g", 0.1036, 0.2903, 0.4995], ["Be", "2a", 0, 0, 0], ["Se", "2c", 0, 0.5, 0.25], ["Se", "8g", 0.085, 0.8198, 0.7844]], "relaxed_in": "r²SCAN+rVV10", "starting_structure": "a calculated one, made by putting other elements into a structure from the Materials Project or the Crystallography Open Database and relaxing it with the learned potential PET-OMat"}, "ground_state": {"method": "r²SCAN+rVV10", "program": "our DFT code", "energy_above_hull_meV_per_atom": 15, "magnetic_order": "none"}, "notes_on_the_results": {"notes": ["VASP then ran DD-RSH-CAM on five of the defect's structures and on the perfect cell, with the atoms held. Those are the states that were stable in r²SCAN or might become so, and the hybrid hasn't tested any other charge. The valence-band top is the perfect cell's highest level, moved by r²SCAN's step from its k-point to the true top, and the gap of 2.4 eV is DD-RSH-CAM's by our DFT code. DD-RSH-CAM's share of exact exchange falls from 100% at short range to 16% at long range, which is the inverse of the crystal's electronic permittivity, and is half way between at 0.4 Å.", "As the Fermi level rises through the gap, the defect's charge goes from +2 to 0. (+2/0) lies 1.46 eV above the valence-band top and 0.99 eV below the conduction-band bottom. It takes more than one electron at once (negative U), and there the charge +1 lies 0.39 eV higher. No negative state was found to be stable in the gap (though the crossing (0/−1) lies only 0.21 eV inside the conduction band).", "Counting from the valence-band top, the study from r²SCAN+rVV10's energies, in HSE06's gap of 2.0 eV, has (+2/0) at 0.91 eV. That puts (+2/0) 1.07 eV below HSE06's conduction-band bottom.", "At a charge of +2, its 4 nearest Cd (at first 2.63 Å away) move about 0.55 Å outwards. At a charge of 0, its 4 nearest Cd (at first 2.63 Å away) move about 0.55 Å inwards."]}, "run_times": {"this_property": ["Our DFT code, r²SCAN DFPT permittivity and Born charges with their ground state (10 atoms, 96 k-points, 8×8×8 k-mesh for the density and further k-points of its own for the field's response): 92 s on 16 vCPUs (AMD EPYC).", "Our DFT code, RPA@r²SCAN dielectric matrix at one q-point with its ground state (10 atoms, 3 k-points, 1,068 empty bands, 150 eV screening cutoff): 36 s on 16 vCPUs (AMD EPYC).", "Our DFT code, DD-RSH-CAM single point (10 atoms, 81 k-points): 1.8 min on 16 vCPUs (AMD EPYC).", "Our DFT code, r²SCAN single point, 2 runs (10 atoms): 8 s (32 k-points) and 23 s (160 k-points) on 4 vCPUs (AMD EPYC).", "Our DFT code, r²SCAN single point with band energies, 2 runs (10 atoms, 32 k-points): 9 s (bands at 3 k-points) and 19 s (bands at 42 k-points) on 4 vCPUs (AMD EPYC).", "Our DFT code, HSE06 single point (10 atoms, 45 k-points): 55 s on 16 vCPUs (AMD EPYC).", "Our DFT code, r²SCAN single point with band energies (10 atoms, 5×5×5 k-mesh, bands at 4 k-points): 18 s on 4 vCPUs (AMD EPYC).", "Our DFT code, r²SCAN DFPT Γ-point phonons, permittivity and Born charges with their ground state (10 atoms, 81 k-points, 192-point k-mesh for the density and further k-points of its own for the field's response): 1.8 min on 16 vCPUs (AMD EPYC).", "pydefect, finite-size charge corrections, 19 runs: 1 to 3 s each on 4 vCPUs, summing to 36 s.", "Its runs, timed or not, include those on the perfect crystal, and the semilocal search for the defect's structures."]}}